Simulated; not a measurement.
{"formula": "CoGa3", "space_group": "P4_2/mnm", "property": "lattice thermal conductivity", "of": {"temperature_K": 300}, "method": {"name": "the phonons' Boltzmann equation with three-phonon, four-phonon and isotope scattering but none by electrons, and wave-like tunnelling between branches, on forces from r²SCAN", "program": "The DFT code, phono3py 4.13 and FourPhonon 1.3, with our own scripts for the force constants", "known_error": "In our test on six metals, against the lattice's part in published calculations that have the electrons' scattering, three came within 15% and three were about 2 to 4 times too high, and four carbides and nitrides that we checked for their high values were 4 to 9 times too high."}, "notes": ["The conductivity is a mean over directions, for the perfect lattice as it is at 0 K, whether or not that survives to this temperature.", "The force constants were fitted to the forces in 68 randomly displaced supercells, without the long-range forces of Born charges, which need a gap.", "In r²SCAN the crystal has no gap, or one of under 0.1 eV. Heat that electrons carry, which is most of a good metal's, is left out, and so is their scattering of phonons. In our test, InAs, InSb and black phosphorus, whose calculated gaps are under 0.1 eV, came within 13% of their measured conductivities. Cu, TiC and θ-TaN came within 15% of the lattice's part in published calculations that have that scattering, but W was 4 times as high. Al was about 2 to 3.5 times as high as published even without it. TiN, HfN, TaC and NbC, which were checked for their high values, were 4 to 9 times as high as published lattice parts.", "The strongest bonds set the cubic forces' share, which says little of a loosely held atom.", "The carriers' medians are weighted by the heat that each mode carries, and that of the free path needn't be the product of the other two. These medians follow whichever modes still carry the heat, so more scattering can raise them.", "Branches are counted from the lowest at each wavevector.", "The phonons' mesh has 567 wavevectors, and a listed mode's share of the heat is that of all its equivalent wavevectors together. The modes nearest Γ also stand for the longer waves that the mesh misses, so their shares, and those of the lowest frequencies, depend on the mesh. The four-phonon rates are sampled at random, so the lifetime and share of a mode that is scattered mostly that way can be far off.", "Tunnelling between branches is in the conductivity, and is left out of the shares of the heat and of the medians.", "The grains' walls are taken to scatter every phonon. The values by axis within one grain have the bulk crystal's tunnelling.", "An element's sites are numbered in the order in which the structure lists them.", "The heat capacity and the diffusivity too are the vibrations' alone.", "The supercells' electrons are smeared by 0.2 eV, which weakens any anomaly that comes from the Fermi surface.", "Wavevectors q are in the reciprocal axes of the conventional cell."], "structure": {"cell": {"a": 6.179, "c": 6.404}, "sites": [["Co", "4f", 0.1561, 0.1561, 0], ["Ga", "4c", 0, 0.5, 0], ["Ga", "8j", 0.3481, 0.3481, 0.2578]], "relaxed_in": "r²SCAN", "starting_structure": "a measured one from the Crystallography Open Database"}, "values": {"conductivity_W_per_m_K": 2.0, "conductivity_by_axis_W_per_m_K": {"a": 2.3, "b": 2.3, "c": 1.5}, "isotopically_pure_conductivity_W_per_m_K": 2.0, "conductivity_in_100_nm_grains_W_per_m_K": 1.6, "conductivity_by_axis_within_one_100_nm_grain_W_per_m_K": {"a": 1.9, "b": 1.9, "c": 1.2}, "frequency_below_which_heat_is_carried_in_100_nm_grains_cm-1": {"50%": 70, "90%": 244}, "percent_of_heat_by_the_lowest_three_branches_in_100_nm_grains": 36, "lattice_thermal_diffusivity_mm2_per_s": 0.79, "isochoric_heat_capacity_MJ_per_m3_K": 2.54, "heat_carriers": {"median_free_path_nm": 6.0, "median_speed_km_per_s": 2.0, "median_lifetime_ps": 3.6, "percent_of_heat_capacity_that_carries_half_the_heat": 0.98}, "frequency_below_which_heat_is_carried_cm-1": {"50%": 54, "90%": 221}, "percent_of_heat_by_frequency_cm-1": {"0 to 50": 48, "50 to 100": 20, "100 to 150": 9, "150 to 200": 9, "200 to 250": 6, "250 to 300": 6, "over 300": 2}, "percent_of_heat_by_branch": {"1": 21, "2": 17, "3": 10, "4": 2, "5": 2, "6": 2, "7 to 48": 45}, "modes_that_carry_the_most_heat": [{"branch": 1, "at": "q = (1/9, 0, 0)", "equivalent_wavevectors": 4, "frequency_cm-1": 18, "speed_km_per_s": 2.9, "lifetime_ps": 66, "percent_of_heat": 6.7}, {"branch": 3, "at": "q = (1/9, 0, 0)", "equivalent_wavevectors": 4, "frequency_cm-1": 32, "speed_km_per_s": 5.1, "lifetime_ps": 20, "percent_of_heat": 6.3}, {"branch": 2, "at": "q = (1/9, 0, 0)", "equivalent_wavevectors": 4, "frequency_cm-1": 19, "speed_km_per_s": 3.0, "lifetime_ps": 34, "percent_of_heat": 3.6}, {"branch": 2, "at": "q = (1/9, 0, 1/7)", "equivalent_wavevectors": 8, "frequency_cm-1": 29, "speed_km_per_s": 2.8, "lifetime_ps": 17, "percent_of_heat": 3.2}, {"branch": 1, "at": "q = (1/9, 1/9, 0)", "equivalent_wavevectors": 4, "frequency_cm-1": 26, "speed_km_per_s": 2.9, "lifetime_ps": 35, "percent_of_heat": 3.1}, {"branch": 1, "at": "q = (1/9, 0, 1/7)", "equivalent_wavevectors": 8, "frequency_cm-1": 23, "speed_km_per_s": 2.0, "lifetime_ps": 27, "percent_of_heat": 2.8}, {"branch": 2, "at": "q = (1/9, 1/9, 1/7)", "equivalent_wavevectors": 8, "frequency_cm-1": 34, "speed_km_per_s": 2.7, "lifetime_ps": 13, "percent_of_heat": 1.9}, {"branch": 1, "at": "q = (0, 0, 1/7)", "equivalent_wavevectors": 2, "frequency_cm-1": 23, "speed_km_per_s": 3.0, "lifetime_ps": 23, "percent_of_heat": 1.6}], "heat_capacity_weighted_anharmonic_linewidth_percent_of_frequency": 3.3, "cubic_forces_at_classical_thermal_displacements_percent_of_harmonic": 18, "four_phonon_percent_of_heat_carrying_phonons_scattering": 16, "tunnelling_percent_of_conductivity": 18}, "ground_state": {"method": "r²SCAN", "program": "dft", "energy_above_hull_meV_per_atom": 0, "magnetic_order": "none"}, "notes_on_the_results": {"notes": ["The conductivity would be 24% higher without four-phonon scattering, and 1% lower in the relaxation-time approximation.", "Our own correction for the longest sound waves, which phono3py's mesh samples poorly, gives 11% of the conductivity.", "Tunnelling isn't calculated again for the mean values without four-phonon scattering, with one isotope of each element and in grains, but is held at 0.36 W/(m K).", "By the fitted force constants, the lowest optical mode at Γ is 47 cm⁻¹, with 100% of its kinetic energy on Ga (58% on Ga1 and 42% on Ga2); and the lowest mode of the waves that double the cell, at R, is 37 cm⁻¹, with 95% of its kinetic energy on Ga (50% on Ga1 and 45% on Ga2). Under 40 cm⁻¹ the fit can be off by tens of cm⁻¹, and can hide a weak instability.", "A separate calculation of its harmonic spectrum, by frozen waves, found no imaginary mode at its own wavevectors."]}, "run_times": {"this_property": ["Drawing of randomly displaced supercells: 2 s on 4 vCPUs (AMD EPYC).", "r²SCAN single point, 72 runs: from 24 s (48 atoms, 3×3×3 k-mesh) to 3.0 min (80 atoms, 48 k-points) on 16 vCPUs (AMD EPYC), summing to 74 min.", "phono3py and FourPhonon, phonon Boltzmann transport with three-phonon scattering and randomly sampled four-phonon processes, after a fit of force constants to given forces (16 atoms, 567 three-phonon q-points): 6.6 min on 16 vCPUs (AMD EPYC).", "Together these used 22 vCPU-hours."]}}